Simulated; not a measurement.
{"formula": "Na4MoO2N2", "space_group": "P-1", "property": "dielectric response", "method": {"name": "r²SCAN perturbation theory, at 0 K", "program": "dft", "known_error": "In our tests against measurements, in r²SCAN, electronic permittivities under 5, in transition metals' compounds, were typically 10% off (4 crystals), and static ones under 20 were 4% off (85, mostly measured at room temperature)."}, "notes": ["The indices and the reflectance, at normal incidence, hold well below the gap and above the vibrations, and the polarisability is by Clausius and Mossotti's relation. A single permittivity is a mean over directions, and the single index and the reflectance follow from the mean electronic permittivity. The principal indices are listed lowest first, and the birefringence is their spread.", "Tensors have x along a and y in the plane of a and b, and a Born tensor is that of the atom at its site's listed position, with a row for each direction of the field. An element's sites are numbered in the structure's order.", "The listed frequencies are harmonic, at Γ and transverse, with each degenerate set given once. Stability away from Γ wasn't calculated.", "The remaining notes are on the crystal's structure and ground state.", "The gap in r²SCAN is typically 20 to 30% too narrow, by our tests."], "structure": {"cell": {"a": 5.844, "b": 5.868, "c": 8.808, "alpha": 82.9, "beta": 71.77, "gamma": 68.94}, "sites": [["Na", "2i", 0.0205, 0.2612, 0.4422], ["Na", "2i", 0.1102, 0.7226, 0.1832], ["Na", "2i", 0.2591, 0.2384, 0.0165], ["Na", "2i", 0.445, 0.2418, 0.5988], ["Mo", "2i", 0.3413, 0.7199, 0.7626], ["O", "2i", 0.1407, 0.5162, 0.8141], ["O", "2i", 0.3477, 0.8434, 0.9468], ["N", "2i", 0.2054, 0.9622, 0.6376], ["N", "2i", 0.3446, 0.4559, 0.3535]], "relaxed_in": "r²SCAN", "starting_structure": "a calculated one from the Materials Project"}, "values": {"static_permittivity": 6.81, "electronic_permittivity": 3.16, "ionic_permittivity": 3.66, "refractive_index": 1.78, "principal_refractive_indices": [1.698, 1.775, 1.853], "birefringence": 0.155, "reflectance_below_the_gap": 0.078, "electronic_polarisability_Å3_per_formula_unit": 13.4, "static_permittivity_tensor": [[6.46, -0.62, 0.19], [-0.62, 7.1, -0.12], [0.19, -0.12, 6.88]], "electronic_permittivity_tensor": [[3.08, -0.25, -0.05], [-0.25, 3.25, -0.04], [-0.05, -0.04, 3.14]], "born_charges_e": [{"site": "Na1", "mean": 1.11, "tensor": [[1.33, -0.1, 0.07], [-0.25, 0.96, 0.01], [0.05, -0.03, 1.04]]}, {"site": "Na2", "mean": 1.1, "tensor": [[1.09, -0.13, 0.01], [-0.12, 1.18, 0.02], [-0.13, -0.07, 1.02]]}, {"site": "Na3", "mean": 1.1, "tensor": [[1.14, 0.06, -0.08], [0.05, 1.04, -0.08], [0.09, 0.06, 1.13]]}, {"site": "Na4", "mean": 0.93, "tensor": [[0.69, 0.17, 0], [0.3, 1.07, 0.09], [-0.03, 0.02, 1.03]]}, {"site": "Mo", "mean": 2.79, "tensor": [[2.6, -0.29, -0.04], [-0.23, 2.92, -0.01], [0.04, 0.03, 2.85]]}, {"site": "O1", "mean": -1.66, "tensor": [[-2.12, -0.99, 0.46], [-1.03, -1.59, 0.29], [0.7, 0.52, -1.28]]}, {"site": "O2", "mean": -1.69, "tensor": [[-1.17, -0.28, -0.55], [-0.28, -1.16, -0.48], [-0.84, -0.73, -2.73]]}, {"site": "N1", "mean": -1.84, "tensor": [[-1.44, 0.64, -0.62], [0.7, -2.5, 1.07], [-0.4, 0.73, -1.57]]}, {"site": "N2", "mean": -1.84, "tensor": [[-2.12, 0.92, 0.74], [0.85, -1.91, -0.92], [0.53, -0.54, -1.49]]}], "infrared_active_frequencies_cm-1": [112, 131, 151, 156, 169, 176, 195, 202, 213, 229, 237, 242, 250, 264, 280, 334, 361, 384, 396, 451, 668, 696, 809, 919], "permittivity_that_each_adds": [0.43, 0.01, 0.26, 0.01, 0.15, 0.24, 0.32, 0.24, 0.15, 0.2, 0.15, 0.25, 0.2, 0.07, 0.03, 0.03, 0.06, 0.05, 0.06, 0.03, 0.22, 0.21, 0.26, 0.03], "other_optical_frequencies_cm-1": [88, 101, 117, 125, 143, 153, 163, 172, 188, 196, 207, 230, 236, 249, 260, 266, 270, 282, 342, 372, 381, 410, 445, 688, 737, 811, 931], "highest_polar_longitudinal_frequency_cm-1": 935}, "ground_state": {"method": "r²SCAN", "program": "dft", "energy_above_hull_meV_per_atom": 0, "magnetic_order": "none"}, "notes_on_the_results": {"notes": ["Of the 3.66 that the ions add to the mean permittivity, 0.43 comes from the vibration at 112 cm⁻¹ (kinetic energy 73% Na and 18% O) and 0.32 from that at 195 cm⁻¹ (77% Na and 10% Mo). The polar vibrations' mean frequency, weighted by what each adds and taken over inverse squares, is 196 cm⁻¹.", "The lowest optical vibration's kinetic energy is 45% Na, 27% Mo, 16% O and 11% N, and the highest one's 91% N.", "The structure's symmetry forbids piezoelectricity."]}, "run_times": {"this_property": ["r²SCAN DFPT Γ-point phonons, permittivity and Born charges with their ground state (18 atoms, 60 k-points, further k-points of its own for the field's response): 1.9 min on 16 vCPUs (Intel Xeon)."]}}